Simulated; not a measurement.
{"formula": "CdTe", "space_group": "P6_3mc", "property": "point defect", "of": {"defect": "F on Te's site"}, "method": {"name": "r²SCAN+rVV10 supercell at one k-point, searched from several starting structures in PBEsol, corrected for its size, and set against HSE06's band edges", "program": "VASP 6.6.1, with our DFT code for the band edges and the permittivity, and pydefect 0.10.1 for the correction", "known_error": "Twenty donors' levels were 0.15 eV from measured ones on average, but the seven deeper than 0.1 eV were 0.4 off and the worst 1.4; formation energies were 0.5 eV off for Schottky and Frenkel pairs, nearly all in halides, and a like calculation of neutral oxygen vacancies was 0.8 eV off."}, "notes": ["Charges from +1 to −1 were calculated, in a supercell of 48 atoms whose images lie 11.9 Å apart. There, at one mean-value k-point, away from Γ, VASP relaxed ten defect structures with PBEsol, and then, with r²SCAN+rVV10, the best at each charge that the defect held. A relaxation stops, often at its first step in the second functional, once it is predicted to gain under 4 meV more in the first or 8 meV in the second, and that gain is counted. One that runs out of steps may have up to 50 meV left. The size correction (after Kumagai and Oba) uses a static permittivity of 10.0 to 10.4 by axis.", "F₂ is taken as no richer than at 1000 K and 1 bar, and all else is at 0 K.", "Only the nearest neighbours are listed, so longer bonds may be left out.", "The remaining notes are on the crystal's structure and ground state.", "The gap in r²SCAN+rVV10 is typically 20 to 30% too narrow, by our tests.", "With spin–orbit coupling a gap in r²SCAN+rVV10 is usually too narrow, so it needn't be nearer the real one than the gap without."], "caution": "Some of these results are doubtful; see the notes after them.", "structure": {"cell": {"a": 4.605, "c": 7.55}, "sites": [["Cd", "2b", "1/3", "2/3", 0], ["Te", "2b", "1/3", "2/3", 0.3742]], "relaxed_in": "r²SCAN+rVV10", "starting_structure": "a calculated one from the Materials Project"}, "values": {"host_band_gap_eV": 1.61, "stable_charges": [1, -1], "transition_levels": [{"charges": "+1/-1", "above_valence_band_eV": 1.15, "below_conduction_band_eV": 0.46}], "formation_energy_with_fermi_level_at_valence_band_top_eV": {"+1": 0.58, "0": 2.07, "-1": 2.88}, "formation_energy_with_fermi_level_in_mid_gap_eV": 1.38, "growth_for_these_energies": {"favours_the_defect": "most", "chemical_potentials_from_elements_at_0_K_eV": {"F": -3.79, "Te": -1.03}, "in_equilibrium_with": ["elemental Cd", "solid CdF₂ from the Materials Project"]}, "capture_of_a_carrier": {"charge_before": -1, "captures": "hole", "zero_phonon_line_eV": 0.81, "relaxation_energy_eV": 0.4, "mean_phonon_energy_meV": 15, "huang_rhys_factor": 27.1, "classical_barrier_to_nonradiative_capture_eV": 0.11, "emission_peak_if_radiative_eV": 0.42, "emission_width_at_300_K_eV": 0.34}}, "ground_state": {"method": "r²SCAN+rVV10", "program": "our DFT code", "energy_above_hull_meV_per_atom": 0, "magnetic_order": "none"}, "notes_on_the_results": {"notes": ["Aligned by the mean electrostatic potential, HSE06's valence-band top lies 0.22 eV below r²SCAN+rVV10's, and its conduction-band bottom 0.17 eV above r²SCAN+rVV10's, whose gap is 1.22 eV with the supercell's settings. These values leave out spin–orbit coupling, which narrows the ground state's gap by 0.26 eV. Unless it is said below, a deep level stays put while those edges move, so its depth changes by that edge's shift.", "The level (+1/−1) takes more than one electron at once (negative U), and there the charge 0 lies 0.34 eV higher.", "At a charge of +1, it has 3 Cd at 2.41 Å, where Te had 4 Cd at 2.82 Å (of which 1 Cd is now 4.25 Å away), and lies 0.7 Å off the site, and one Cd atom has moved 0.7 Å away from the defect's site. At a charge of −1, it has 3 Cd at 2.24 to 2.80 Å, where Te had 4 Cd at 2.82 Å (of which 1 Cd is now 3.23 Å away), and lies 1.2 Å off the site, and 2 Cd atoms have moved 0.9 to 1.0 Å towards the defect's site.", "At a charge of −1 the defect can capture a hole from the valence-band top, which frees 0.81 eV. The atoms then move, by 11.2 amu^½ Å in mass-weighted distance, and give 0.40 eV to phonons, so the emission peaks at 0.42 eV. Of that relaxation, 0.05 eV is the correction for the cell's size, mostly for the ions' polarisation beyond it. The motion and its forces are only those within the cell. By the forces that set off that motion, the phonons' mean energy is 15 meV, and so the Huang–Rhys factor is 27. That makes the band 0.18 eV wide at half its height in the cold, and 0.34 eV at 300 K. The two states' parabolas cross 0.11 eV up, which is the classical barrier to capture without light. Any error in HSE06's gap passes into these energies. This capture is at the level (0/−1), 0.81 eV above the valence-band top and 0.80 eV below the conduction-band bottom. That isn't among the levels above, since the state at a charge of 0 misses being stable by 0.34 eV where it comes nearest. In that state, with one unpaired electron and 32% of the atoms' spin on two Cd, it has 4 Cd at 2.33 to 2.62 Å, where Te had 4 Cd at 2.82 Å, and lies 0.4 Å off the site. Stiff modes rule the phonons' mean energy, so the Huang–Rhys factor is a lower bound. In our tests in GaN, this method's emission peaks were 0.15 to 0.9 eV too low.", "Another form of this crystal is 3 meV per atom lower, so this one may be unstable to a distortion that this supercell can't hold."]}, "run_times": {"this_property": ["Our DFT code, r²SCAN single point, 2 runs (4 atoms): 6 s (75 k-points) and 7 s (320 k-points) on 4 vCPUs (AMD EPYC).", "Our DFT code, r²SCAN single point with band energies, 3 runs (4 atoms): from 6 s (75 k-points, bands at 3 k-points) to 10 s (75 k-points, bands at 60 k-points) on 4 vCPUs, summing to 22 s.", "Our DFT code, HSE06 single point (4 atoms, 144 k-points): 20 s on 16 vCPUs (AMD EPYC).", "Our DFT code, r²SCAN DFPT Γ-point phonons, permittivity and Born charges with their ground state (4 atoms, 196 k-points, 600-point k-mesh for the density and further k-points of its own for the field's response): 91 s on 4 vCPUs (AMD EPYC).", "pydefect, finite-size charge corrections, 10 runs: 2 to 4 s each on 4 vCPUs, summing to 22 s.", "Its runs, timed or not, include those on the perfect crystal, and any on an element, but not those behind its hull of competing phases."]}}